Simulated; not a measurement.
{"formula": "Cu2TiGa", "space_group": "Fm-3m", "property": "optical response and colour of a metal", "method": {"name": "r²SCAN", "program": "dft", "known_error": "In our tests on 21 metals, its reflectance near 633 nm missed the measured one by 4 percentage points in the median, but by 19 to 28 in copper, TiN and AuAl₂, and in an earlier test by 38 in VN."}, "notes": ["The spectrum is that of independent particles, without local fields or spin–orbit coupling. The free electrons' damping isn't calculated, but taken as 0.1 eV. The transitions between bands are smeared by 0.1 eV, and their lifetimes, which would smooth peaks and dips, are left out.", "A reflectance is a flat surface's at normal incidence, and the colour is that of its mirror reflection in daylight. They and ε are means over polarisations. The film is free-standing and has that mean ε, and the sunlight is AM1.5G. The sphere is far smaller than the wavelength, and a value for a range is a mean over photon energy. The dip is the lowest clear local minimum from 390 to 750 nm, and its place is only rough.", "r²SCAN puts the filled d bands of Cu too high, so any transitions from them begin too low, in a true metal by some tenths of an eV.", "The lowest plasmon is taken as the first energy at which ε₁ rises through zero with an ε₂ under 2, or under 5 if that zero is sharp. The strongest peak of energy loss can lie far higher. Over 8 eV ε₁ often grazes zero, so the plasmon can be many eV wide, and another zero could have counted. Its energy hasn't been tested against measurement."], "structure": {"cell": {"a": 5.963}, "sites": [["Cu", "8c", 0.25, 0.25, 0.25], ["Ti", "4a", 0, 0, 0], ["Ga", "4b", 0.5, 0.5, 0.5]], "relaxed_in": "r²SCAN", "starting_structure": "a calculated one from the Materials Project"}, "values": {"unscreened_plasma_energy_of_free_electrons_eV": 4.83, "lowest_plasmon_eV": 15.09, "interband_onset_eV": 0.36, "reflectance_percent": {"450 nm": 36, "550 nm": 37, "633 nm": 42, "650 nm": 44}, "permittivity_at_633_nm": {"ε1": 2.5, "ε2": 12}, "dip_in_reflectance": {"wavelength_nm": 480, "reflectance_percent": 36}, "interband_ε2": {"0.5 eV": 3.3, "0.75 eV": 11, "1 eV": 17, "1.25 eV": 17, "1.5 eV": 19, "2 eV": 11, "3 eV": 10, "5 eV": 9.5}, "colour_CIELAB": {"L*": 68, "a*": 4, "b*": 2, "C*": 4}, "sunlight_absorbed_by_an_opaque_piece_percent": 52, "daylight_through_a_10_nm_film_percent": 38, "absorption_of_a_small_sphere_in_water_um2_per_um3": {"400 to 700 nm": 13, "700 to 1350 nm": 6.8}, "mean_interband_ε2_from_800_to_2500_nm": 14}, "ground_state": {"method": "r²SCAN", "program": "dft", "energy_above_hull_meV_per_atom": 19, "magnetic_order": "none"}, "notes_on_the_results": {"notes": ["The mean ε₁ first rises through zero at 0.94 eV, but with an ε₂ of 18 that is too damped to count as a plasmon. The lowest zero that is sharp, or has little loss, is the plasmon at 15.09 eV.", "Up to 8 eV, the mean ε₂ of the transitions between bands has local peaks of 19 at 1.5 eV, 25 at 3.8 eV, 21 at 4.6 eV and 7.5 at 7.4 eV. It first reaches 1 at 0.36 eV. A clear window, in which it stays under 1 just above the plasmon, is looked for only where the plasmon lies under 5 eV.", "Between 0.5 and 5 eV, a small sphere of it in water absorbs with its most prominent peak at 2.16 eV, where its cross-section for each volume is 14 μm² per μm³ and ε is 4.3 + 11i. By 5 eV that cross-section has risen further, to 54. The sphere's plasmon needs ε₁ near −3.5 and a small ε₂."]}, "run_times": {"this_property": ["r²SCAN single point with independent-particle optics (4 atoms, 10×10×10 k-mesh, 55 bands, k·p interpolation between the k-points): 21 s on 4 vCPUs (AMD EPYC)."]}}